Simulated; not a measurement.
{"formula": "RbNdTa2O7", "space_group": "P4/mmm", "property": "effective masses", "method": {"name": "r²SCAN without spin–orbit coupling or phonons, as the bare bands' conductivity masses, averaged over each edge's carriers at 300 K", "program": "Our DFT code and BoltzTraP2 26.3.1", "known_error": "We have no test with 4f electrons in the core, and in our tests against HSE06 with spin–orbit coupling, r²SCAN's mean masses were 8% off for the electrons of 12 semiconductors and 13% off for the holes of nine, which were mostly too light."}, "notes": ["A carrier's mass is the harmonic mean over directions.", "The distance to the next band is the least at one k-point, among the states within 0.1 eV of the edge.", "Spin–orbit coupling on its heavy atoms can change the masses markedly.", "Real 4f levels, which are left out, can lie within the gap, and then take the place of a band edge.", "Values are capped at 50 mₑ. A heavier mass is only rough, and the interpolation's noise can make it far too light.", "The remaining notes are on the crystal's structure and ground state.", "Nd is calculated as trivalent, with its 4f electrons held in the core, so their moment and levels are left out. Its PAW file is pslibrary's, regenerated with an added f projector that was set by agreement with VASP.", "The gap in r²SCAN is usually too narrow, but the 4f levels that are left out, above all Pr's and Tb's, can really lie inside a wide gap, and make the real one narrower still.", "The ground state's values with spin–orbit coupling are our DFT code's without it, plus the changes that VASP finds in r²SCAN, since our DFT code can't add it with our PAW files that hold 4f electrons in the core."], "values": {"electron_mass_mₑ": 0.52, "electron_masses_by_direction_mₑ": {"in the ab plane": 0.34, "along c": "over 50"}, "electron_density_of_states_mass_mₑ": 1.2, "effective_density_of_conduction_states_at_300_K_per_cm3": 3.3e+19, "conduction_bottom_at": "Γ", "distance_to_the_next_conduction_band_eV": 0.17, "hole_mass_mₑ": 2.8, "hole_masses_by_direction_mₑ": {"in the ab plane": 1.9, "along c": "over 50"}, "hole_density_of_states_mass_mₑ": 5.6, "effective_density_of_valence_states_at_300_K_per_cm3": 3.3e+20, "valence_top_at": "M", "distance_to_the_next_valence_band_eV": 0.0}, "structure": {"cell": {"a": 3.864, "c": 11.187}, "sites": [["Rb", "1a", 0, 0, 0], ["Nd", "1b", 0, 0, 0.5], ["Ta", "2h", 0.5, 0.5, 0.2985], ["O", "1d", 0.5, 0.5, 0.5], ["O", "2h", 0.5, 0.5, 0.1388], ["O", "4i", 0, 0.5, 0.3381]], "relaxed_in": "r²SCAN", "starting_structure": "a calculated one from the Open Quantum Materials Database"}, "ground_state": {"method": "r²SCAN", "program": "our DFT code", "energy_above_hull_meV_per_atom": 42, "magnetic_order_without_4f_moments": "none"}, "notes_on_the_results": {"notes": ["Electrons, whose edge lies at Γ: 0.34 mₑ in the ab plane and over 53000 along c, with a harmonic mean of 0.52. Their density-of-states mass, with all bands and valleys, is 1.19 mₑ. At the edge's own wavevector, the next band lies 0.19 eV higher. Among the states within 0.1 eV of the edge, that vertical distance falls to about 0.17 eV.", "Holes, whose edge lies at M: 1.85 mₑ in the ab plane and over 180 along c, with a harmonic mean of 2.75. Their density-of-states mass, with all bands and valleys, is 5.61 mₑ. Two bands meet at the edge."]}, "run_times": {"this_property": ["Our DFT code, r²SCAN single point with band energies, 2 runs (11 atoms, 50 k-points): 6 s (bands at 1 k-point) and 12 s (bands at 45 k-points) on 4 vCPUs (AMD EPYC).", "Our DFT code, r²SCAN single point with band energies, 5 runs (11 atoms, 50 k-points): from 8 s (bands at 250 k-points) to 14 s (bands at 320 k-points) on 16 vCPUs (AMD EPYC), summing to 56 s.", "BoltzTraP2, band interpolation and Boltzmann transport (11 atoms, 5 bands, 631 irreducible k-points): 24 s on 4 vCPUs (AMD EPYC).", "Together these used 18 vCPU-minutes."]}}